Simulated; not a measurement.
{"formula": "SrNi2O4", "space_group": "P2_1/m", "property": "electronic permittivity and Born charges", "method": {"name": "HSE06 perturbation theory, with the ions held, on the structure from r²SCAN+U (U = 2.4 eV on Ni), in its magnetic order", "program": "dft", "known_error": "In our tests of HSE06 on 15 magnetic insulators, beside four in which it gave no value or didn't finish, the electronic permittivity was typically 6% from the measured one, and no crystal's mean error was much over 10%, except in two compounds of Eu, whose values were 20 and 51% too high."}, "notes": ["The indices and the reflectance, at normal incidence, hold well below the gap and above the vibrations, and the polarisability is by Clausius and Mossotti's relation. A single permittivity is a mean over directions, and the single index and the reflectance follow from the mean electronic permittivity. The principal indices are listed lowest first, and the birefringence is their spread.", "Tensors have x along a and y in the plane of a and b, and a Born tensor is that of the atom at its site's listed position, with a row for each direction of the field. An element's sites are numbered in the structure's order.", "The structure's stability wasn't tested in HSE06.", "The remaining notes are on the crystal's structure and ground state.", "In our tests on oxides, the gap in r²SCAN with a U missed measured ones by 0.5 eV on average, and was about as often too wide as too narrow.", "r²SCAN+U can choose the wrong magnetic order, or give one to a crystal that really has none.", "With a U, an order of the d orbitals can distort a crystal far more than it really does."], "caution": "Some of these results are doubtful; see the notes after them.", "structure": {"cell": {"a": 4.979, "b": 11.416, "c": 5.923, "beta": 90.42}, "sites": [["Sr", "2e", 0.1245, 0.25, 0.2922], ["Sr", "2e", 0.5392, 0.25, 0.8], ["Ni", "2a", 0, 0, 0], ["Ni", "2c", 0, 0, 0.5], ["Ni", "4f", 0.4991, 0.0062, 0.2523], ["O", "4f", 0.1782, 0.5829, 0.2769], ["O", "4f", 0.1824, 0.5906, 0.7809], ["O", "4f", 0.3199, 0.0949, 0.0288], ["O", "4f", 0.3239, 0.0925, 0.5338]], "relaxed_in": "r²SCAN+U (U = 2.4 eV on Ni)", "starting_structure": "a guess, made by putting other elements into a known structure and scaling its cell"}, "values": {"electronic_permittivity": 5.21, "refractive_index": 2.28, "principal_refractive_indices": [1.952, 2.35, 2.508], "birefringence": 0.555, "reflectance_below_the_gap": 0.153, "electronic_polarisability_Å3_per_formula_unit": 11.7, "electronic_permittivity_tensor": [[6.25, 0, -0.16], [0, 3.81, 0], [-0.16, 0, 5.56]], "born_charges_e": [{"site": "Sr1", "mean": 2.71, "tensor": [[2.06, 0, 0.03], [0, 4.08, 0], [0.2, 0, 2.01]]}, {"site": "Sr2", "mean": 2.76, "tensor": [[2.03, 0, 0], [0, 4.08, 0], [-0.24, 0, 2.17]]}, {"site": "Ni1", "mean": 2.44, "tensor": [[3.21, -0.2, 0.1], [0.05, 0.95, 0.27], [0.21, 0.39, 3.17]]}, {"site": "Ni2", "mean": 2.46, "tensor": [[3.29, -0.25, -0.19], [0.08, 0.9, 0.16], [0.04, 0.13, 3.18]]}, {"site": "Ni3", "mean": 2.4, "tensor": [[3.28, -0.26, -0.13], [-0.08, 1.03, -0.24], [-0.35, -0.32, 2.88]]}, {"site": "O1", "mean": -1.85, "tensor": [[-2.24, -0.28, 0.44], [-0.2, -1.31, 0.17], [0.49, 0.19, -1.98]]}, {"site": "O2", "mean": -1.89, "tensor": [[-2.29, 0.09, 0.29], [0.27, -1.39, 0.12], [0.24, 0.12, -1.99]]}, {"site": "O3", "mean": -1.92, "tensor": [[-2.0, 0.1, -0.11], [-0.01, -1.68, 0.1], [-0.09, 0.09, -2.08]]}, {"site": "O4", "mean": -1.93, "tensor": [[-2.04, 0.16, -0.47], [0.07, -1.64, 0.16], [-0.4, 0.22, -2.1]]}]}, "ground_state": {"method": "r²SCAN+U", "program": "dft", "energy_above_hull_meV_per_atom": 57, "magnetic_order": "ferromagnetic", "kind_of_order_is_decided_in_this_method": false}, "notes_on_the_results": {"notes": ["Where the gap without exact exchange is narrow or closed, as it is here, HSE06's electronic permittivity can be far off.", "The remaining notes are on the crystal's structure and ground state.", "The crystal's relaxation began in space group Pmmn with 28 atoms in the primitive cell, and didn't keep that symmetry.", "The magnetic order is undecided, since the lowest states are too close to rank with confidence.", "The gap depends on the order: in r²SCAN+U and on the same k-points, another state, with opposed spins and no net moment, has a gap that is 0.11 eV wider."]}, "run_times": {"this_property": ["HSE06 single point (28 atoms, 24 k-points, spin-polarised): 8.6 min on 16 vCPUs (AMD EPYC).", "HSE06 DFPT permittivity and Born charges with their ground state (28 atoms, 24 k-points, further k-points of its own for the field's response, spin-polarised): 13 min on 32 vCPUs (AMD EPYC).", "Together these used 9.3 vCPU-hours."]}}